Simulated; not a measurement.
{"title": "Selective deposition: binding and first reactions of BuSH [butanethiol] on α-cristobalite SiO₂(101) with 4.9 OCH₃ per nm²", "notation": "A star marks what is bound to the surface.", "series": [{"series": "Selective deposition: BuSH [butanethiol] on each surface", "what_changes": "the surface"}, {"series": "Selective deposition: each inhibitor on α-cristobalite SiO₂(101) with 4.9 OCH₃ per nm²", "what_changes": "the inhibitor"}], "method": {"slab": "The slab was cut from the bulk crystal, with two sheets of tetrahedra. Its lowest layers are held at the bulk's places, and their cut bonds are capped with H. Its top was annealed with the learned potential PET-MAD-S 1.6, and r²SCAN+rVV10 then chose among several forms. For this record DFT relaxed all but the 40 held atoms of the slab's 136 (Si₃₂C₈H₃₂O₆₄), in a periodic cell of 12.86 by 12.86 Å at 99° (1.63 nm²) that is 30 Å high.", "dft": "Plane-wave PAW DFT, with a cutoff of 540 eV (around which the plane waves fade out), the Γ point alone, Gaussian smearing of 0.01 eV and a dipole correction. Each gas is one molecule in a box, at the same cutoff. Structures were converged on r²SCAN+rVV10's own forces, to 0.03 eV/Å unless a doubt says otherwise, by our optimiser, in which a learned potential only chooses the next point. Each energy is then a single point with a search for lower electronic states, magnetic ones included. The values in HSE06-D3(BJ), optB88-vdW, rev-vdW-DF2 and ωB97M-V are such single points on r²SCAN+rVV10's structures, and not those methods' own minima or saddles.", "search_for_poses": "Poses of the whole molecule were proposed by the learned potential PET-MAD-S 1.6.0 and another learned potential, from 240 starts and by brief heating. DFT relaxed 7 of the lowest. The bound state is the lowest that stayed whole, of those and of the reactions' own starts, and a lower one may exist.", "search_for_reactions": "The sorts of reaction were chosen by rule, from the molecule's groups and the face's sites. Each was searched with the potential PET-MAD (PET-MAD-S 1.6, learned from r²SCAN without spin), with D3(BJ) added, from many docked starts at a few sites of each kind and from the lowest poses, by climbing from half-made bonds and by driving them. A second search with a learned potential proposed further paths. DFT followed the likeliest paths of the likeliest sorts, going by their tops and by how firmly their products are held. A product is its own path's, and a lower one may lie at another site. A saddle has a negative curvature in DFT, and was followed down on both sides. No barrier was searched for between the gas, the bound state and a path's own start. A lower path, or another reaction altogether, may exist.", "warnings": "The optimiser's points go through the program's interface for dynamics, which can warn of a trajectory's energy whenever the search jumps to an unrelated structure. A real change of electronic state at a given structure shows against its single point, and is then listed as a doubt.", "states": "All of these are r²SCAN+rVV10's, unless a key names another method. An atom's number is its place in the cell, and a bonded neighbour is any atom within about 1.3 times the sum of the covalent radii, which at a saddle can be a mere contact. Energies count from the surface before the step, with any arriving gas far away. An imaginary wavenumber is from DFT's curvature along a direction that the optimiser's model gave, so its size is a lower limit. A slab's gap and edges are those of the whole thin slab at its k-points, surface states and underside included, so they aren't the material's own. Where a molecule has no bound empty level, its LUMO is a state of its box. The dipole is the whole cell's, and is positive where its positive end is on top. Lists of vibrations hold the other atoms still, and so can give a smaller imaginary one. Positions are those of the molecule and the atoms that hold it, with the vacuum along +z."}, "known_errors": ["This method's transition states missed our check against measurements: r²SCAN+rVV10 put 18 of 19, mostly of small molecules on silicon and metals, lower against the gas than experiments do, and was off by 0.38 eV on average (76% of their mean size, or 3.7 decades in a rate at 250 °C), and rev-vdW-DF2 by 0.30 eV (59%). A second check judged r²SCAN+rVV10's mean errors by pass marks that we fixed beforehand. Its measurements are mostly of small molecules, and its desorptions mostly of weakly bound ones, near 200 K. The 55 free-energy barriers to desorption from metals were 22% off, mostly too high, which passes, but is no better than guessing one value for all (rev-vdW-DF2 was 30% off, mostly too low, and misses). Without Au and Ag r²SCAN+rVV10's error is 32%, which would miss. The 31 on bare oxides and graphite were 18% off, which passes (rev-vdW-DF2 was 29% off, and misses). The 20 prefactors of desorption were 1.5 decades off, mostly too high, which only just passes, but is no better than guessing one value for all. The 16 free-energy barriers to a first reaction on metals were 26% off, mostly too low, which misses (rev-vdW-DF2 was 26% off, mostly too low, and misses). The 14 free-energy barriers to a layer's decomposition on metals were 51% off, mostly too high, which misses, and is no better than guessing one value for all (rev-vdW-DF2 was 50% off, and misses). The worst was four times too high, in a perfect layer that left its fragments no free site, and 3 more layers gave no value. The 10 chances that a precursor reacts at a collision were 4.2 decades off, too high in 8, which misses, and is no better than guessing one value for all (rev-vdW-DF2 was 4.0 decades off, too high in 8, and misses). About half of those references are our estimates from the dose that saturates a face, whereas the calculation is for its best site. The 12 chances that H₂ or CH₄ reacts at a collision with a metal were 1.6 decades off, too high in 12, which passes (rev-vdW-DF2 was 1.0 decades off, too high in 10, and passes). The 43 full layers' densities were 27% off, which misses. On metals the outcome was right for 42 of 43 molecules that react on heating, and 18 of 27 that leave whole, which misses. Another 5 of its slowest cases hadn't ended. No rate was checked for a precursor of Mo, Ru or Hf, on a native oxide, or for any precursor on a layer.", "In r²SCAN+rVV10, 39 bound states moved by 0.02 eV on average (1% of the binding), and by 0.2 eV at most. The tops of 34 fastest reactions moved by 0.11 eV (11% of the barrier): four were lower by 0.1 to 0.5 eV, and three were higher, the worst by 0.8 and 1.2 eV. Once a slower reaction's top fell by 0.5 eV, which made it the fastest. Both searches share their potentials and their rules for sites, so they can miss the same path.", "Outside the rates, energies are electronic ones, extrapolated to no smearing, with no zero-point, thermal or entropy terms and no spin–orbit coupling. They hold for this slab and coverage, and the slab's size wasn't varied for this case.", "The face is one ideal slab, without steps, defects or impurities other than any that its description names, and it carries one such molecule in each cell.", "These are calculated steps on ideal slabs, and no forecast of whether or where a film grows, even where the methods agree. A rule that we built on such steps called 22 of 50 published cases of selective deposition rightly (44%), where always saying “no selectivity” gets 25."], "binding": {"value": {"quantity": "adsorption energy, which is negative where it binds. With its sign turned it's the barrier to desorption, if none lies in the way of adsorption", "eV": {"r²SCAN+rVV10": -0.51, "HSE06-D3(BJ)": -0.51, "optB88-vdW": -0.62, "rev-vdW-DF2": -0.41, "ωB97M-V": -0.55}, "agreement": "The slab's 5 methods with dispersion agree on the sign, and span 0.21 eV, or 41% of r²SCAN+rVV10's value."}, "relaxed_poses_above_the_lowest_in_r²SCAN+rVV10_eV": "0.00, 0.00, 0.01, 0.04, 0.06, 0.09, 0.11. These are the relaxations' own energies, before any search for a lower magnetic state.", "held_by": "no bond or hydrogen bond, going by distances", "shortest_distances_Å": {"its S to the face's O": 3.12}, "states": {"the surface alone": {"bonded_neighbours_Å": {"O117": "C121 1.43, Si81 1.62", "O119": "C123 1.43, Si83 1.62"}, "bader_charges_e": {"O117": -1.42, "O119": -1.42}, "gap_eV": {"r²SCAN+rVV10": 6.26, "HSE06-D3(BJ)": 7.03}, "band_edges_from_the_vacuum_eV": {"r²SCAN+rVV10": {"highest_filled": -6.72, "lowest_empty": -0.47}, "HSE06-D3(BJ)": {"highest_filled": -7.58, "lowest_empty": -0.55}}, "dipole_e_Å": 0.75}, "the free molecule": {"bonded_neighbours_Å": {"S141": "H151 1.34, C140 1.82", "H151": "S141 1.34"}, "bader_charges_e": {"S141": 0.0, "H151": -0.06}, "homo_lumo_gap_eV": {"r²SCAN+rVV10": 5.37, "HSE06-D3(BJ)": 5.76}}, "the bound molecule": {"bonded_neighbours_Å": {"O117": "C121 1.42, Si81 1.61", "O119": "C123 1.43, Si83 1.61", "S141": "H151 1.34, C140 1.82", "H151": "S141 1.34"}, "bader_charges_e": {"O117": -1.43, "O119": -1.42, "S141": -0.03, "H151": 0.0, "sum over the atoms from the gas": 0.02}, "gap_eV": {"r²SCAN+rVV10": 4.77, "HSE06-D3(BJ)": 5.35}, "dipole_e_Å": 0.56}}, "vibrations": {"method": "r²SCAN+rVV10, harmonic, with imaginary wavenumbers written as negative", "moving_atoms": "C4H10S", "zero_point_energy_less_the_reactants_eV": 0.03, "wavenumbers_per_cm": [3090, 3087, 3080, 3051, 3032, 3025, 3010, 3003, 2995, 2678, 1502, 1491, 1487, 1476, 1453, 1401, 1374, 1328, 1321, 1306, 1247, 1233, 1129, 1111, 1066, 1025, 958, 903, 856, 767, 740, 709, 401, 343, 303, 275, 182, 174, 129, 119, 75, 59, 51, 48, 28]}, "positions_Å": "Si81 7.28 -0.43 12.84; Si83 10.97 -3.62 12.82; O117 7.19 -0.92 14.38; O119 10.70 -4.19 14.30; C121 6.30 -1.88 14.94; C123 11.67 -4.85 15.11; C137 10.67 3.10 16.97; C138 9.69 1.98 17.33; C139 10.10 0.66 16.70; C140 9.17 -0.49 17.06; S141 9.73 -2.10 16.39; H142 11.67 2.87 17.35; H143 10.75 3.22 15.89; H144 10.37 4.06 17.39; H145 8.68 2.25 17.02; H146 9.65 1.86 18.42; H147 10.12 0.76 15.61; H148 11.11 0.40 17.01; H149 8.15 -0.31 16.71; H150 9.14 -0.63 18.14; H151 9.40 -1.85 15.12"}, "reactions": [{"sort": "condensation of its S–H with the face's OMe", "equation": "OMe* + BuSH → SBu* + MeOH", "reacting_bonds": {"where_the_path's_search_began": "in place of an O atom bonded to one C and one Si", "bonds_to_form": ["H151–O119", "S141–Si83"], "bonds_to_break": ["O119–Si83", "H151–S141"]}, "outcome": "One saddle was found on the path.", "clusters": "A value “on a cluster” is the slab's in ωB97M-V, plus the named method's less ωB97M-V's on C5H16O4SSi, which is cut from each structure around the reacting atoms, with H on its 3 cut bonds. A gas is its own cluster. Those runs are the DFT code's, all-electron and scalar-relativistic, with the functionals in x2c-TZVPPall with added diffuse functions, and with no counterpoise correction. CCSD(T) is on restricted Hartree–Fock orbitals, with a frozen core and frozen natural orbitals, in x2c-TZVPPall, and MP2 adds the step to x2c-QZVPPall with diffuse functions, without extrapolating. Whatever the cluster leaves out, such as most of a molecule's binding by dispersion, stays the hybrid's. As a test of the cut, the change from r²SCAN+rVV10 to ωB97M-V in the barrier differs by 0.01 eV between cluster and slab, or 1% of that value.", "values": [{"quantity": "barrier, from the bound molecule to the highest saddle", "eV": {"r²SCAN+rVV10": 1.89, "HSE06-D3(BJ)": 1.87, "optB88-vdW": 1.9, "rev-vdW-DF2": 1.84, "ωB97M-V": 1.93}, "agreement": "The slab's 5 methods with dispersion span 0.09 eV, or 5% of r²SCAN+rVV10's value."}, {"quantity": "energy of the highest saddle, from the reactants apart", "eV": {"r²SCAN+rVV10": 1.39, "CCSD(T) on a cluster": 1.49, "HSE06-D3(BJ)": 1.37, "optB88-vdW": 1.28, "rev-vdW-DF2": 1.43, "ωB97M-V": 1.39}, "agreement": "The slab's 5 methods with dispersion agree on the sign, and span 0.15 eV, or 11% of r²SCAN+rVV10's value."}, {"quantity": "reaction energy with all the products on the surface, from the reactants apart", "eV": {"r²SCAN+rVV10": -0.04, "CCSD(T) on a cluster": -0.03, "HSE06-D3(BJ)": -0.11, "optB88-vdW": -0.18, "rev-vdW-DF2": -0.01, "ωB97M-V": -0.06}, "agreement": "The slab's 5 methods with dispersion agree on the sign, and span 0.17 eV, about a value near zero."}, {"quantity": "reaction energy with the by-product in the gas, from the reactants apart", "eV": {"r²SCAN+rVV10": 0.39, "CCSD(T) on a cluster": 0.39, "HSE06-D3(BJ)": 0.26, "optB88-vdW": 0.29, "rev-vdW-DF2": 0.36, "ωB97M-V": 0.36}, "agreement": "The slab's 5 methods with dispersion agree on the sign, and span 0.13 eV, or 33% of r²SCAN+rVV10's value."}, {"quantity": "desorption energy of the by-product, which includes the surface's relaxation afterwards, with no barrier searched for", "eV": {"r²SCAN+rVV10": 0.42, "CCSD(T) on a cluster": 0.42, "HSE06-D3(BJ)": 0.38, "optB88-vdW": 0.47, "rev-vdW-DF2": 0.37, "ωB97M-V": 0.42}, "agreement": "The slab's 5 methods with dispersion agree on the sign, and span 0.10 eV, or 24% of r²SCAN+rVV10's value."}], "states": [{"state": "the path's start", "is": "a minimum", "energy_eV": -0.35, "lengths_Å": {"H151–O119": 2.29, "S141–Si83": 3.82, "O119–Si83": 1.62, "H151–S141": 1.34}, "bonded_neighbours_Å": {"Si83": "O77 1.61, O87 1.62, O119 1.62, O59 1.62", "O119": "C123 1.43, Si83 1.62", "S141": "H151 1.34, C140 1.82", "H151": "S141 1.34"}, "bader_charges_e": {"Si83": 3.35, "O119": -1.42, "S141": -0.03, "H151": -0.02, "sum over the atoms from the gas": 0.01}, "gap_eV": {"r²SCAN+rVV10": 4.78, "HSE06-D3(BJ)": 5.27}, "dipole_e_Å": 0.64}, {"state": "the saddle", "is": "a saddle", "energy_eV": 1.39, "lengths_Å": {"H151–O119": 0.98, "S141–Si83": 2.29, "O119–Si83": 2.01, "H151–S141": 2.36}, "angles_deg": {"Si83–O119–H151": 100, "S141–H151–O119": 107, "O119–Si83–S141": 81, "H151–S141–Si83": 62}, "imaginary_wavenumber_per_cm": 49, "bonded_neighbours_Å": {"Si83": "O77 1.63, O87 1.64, O59 1.67, O119 2.01, S141 2.29", "O119": "H151 0.98, C123 1.46, Si83 2.01", "S141": "C140 1.83, Si83 2.29", "H151": "O119 0.98"}, "bader_charges_e": {"Si83": 3.23, "O119": -1.21, "S141": -0.7, "H151": 0.6}, "gap_eV": {"r²SCAN+rVV10": 4.55, "HSE06-D3(BJ)": 4.98}, "dipole_e_Å": 0.85}, {"state": "the path's end", "is": "a minimum", "energy_eV": -0.04, "lengths_Å": {"H151–O119": 0.97, "S141–Si83": 2.11, "O119–Si83": 5.44, "H151–S141": 3.47}, "bonded_neighbours_Å": {"Si83": "O77 1.62, O87 1.62, O59 1.62, S141 2.11", "O119": "H151 0.97, C123 1.41", "S141": "C140 1.84, Si83 2.11", "H151": "O119 0.97"}, "bader_charges_e": {"Si83": 3.24, "O119": -1.15, "S141": -0.8, "H151": 0.59}, "gap_eV": {"r²SCAN+rVV10": 5.19, "HSE06-D3(BJ)": 5.66}, "dipole_e_Å": 0.7}, {"state": "the surface after the step", "is": "a minimum", "lengths_Å": {"S141–Si83": 2.1}, "bonded_neighbours_Å": {"Si83": "O77 1.62, O87 1.62, O59 1.62, S141 2.10", "S141": "C140 1.84, Si83 2.10"}, "bader_charges_e": {"Si83": 3.24, "S141": -0.8}, "gap_eV": {"r²SCAN+rVV10": 5.07, "HSE06-D3(BJ)": 5.56}, "band_edges_from_the_vacuum_eV": {"r²SCAN+rVV10": {"highest_filled": -5.59, "lowest_empty": -0.52}, "HSE06-D3(BJ)": {"highest_filled": -6.14, "lowest_empty": -0.59}}, "dipole_e_Å": 0.7}, {"state": "the leaving gas", "is": "a molecule of CH₄O", "lengths_Å": {"H151–O119": 0.96}, "bonded_neighbours_Å": {"O119": "H151 0.96, C123 1.42", "H151": "O119 0.96"}, "bader_charges_e": {"O119": -1.11, "H151": 0.56}, "homo_lumo_gap_eV": {"r²SCAN+rVV10": 6.42, "HSE06-D3(BJ)": 7.07}}], "vibrations_at_its_top": {"method": "r²SCAN+rVV10, harmonic, with imaginary wavenumbers written as negative", "moving_atoms": "C5H13OSSi", "zero_point_energy_less_the_reactants_eV": 0.12, "wavenumbers_per_cm": [3545, 3195, 3148, 3099, 3083, 3082, 3046, 3039, 3035, 3027, 3013, 2997, 2995, 1500, 1497, 1494, 1481, 1479, 1473, 1467, 1445, 1402, 1395, 1365, 1360, 1313, 1294, 1243, 1206, 1169, 1120, 1116, 1083, 1071, 985, 950, 928, 884, 790, 759, 731, 719, 691, 534, 485, 442, 351, 315, 299, 272, 268, 238, 186, 178, 161, 145, 118, 113, 85, 81, 63, 44, -45]}, "positions_Å": {"the saddle": "O59 9.19 7.88 11.95; O77 7.73 9.89 12.37; Si83 9.04 9.17 13.00; O87 10.54 9.78 12.75; O119 8.27 7.75 14.21; C123 9.29 7.11 15.04; H127 8.81 6.33 15.62; H131 10.02 6.66 14.37; H135 9.75 7.86 15.68; C137 12.67 12.49 16.95; C138 12.00 11.25 17.54; C139 10.60 10.98 17.00; C140 10.60 10.59 15.53; S141 8.88 10.39 14.93; H142 12.79 12.42 15.87; H143 12.07 13.38 17.15; H144 13.65 12.65 17.39; H145 11.95 11.35 18.63; H146 12.63 10.37 17.35; H147 10.12 10.19 17.57; H148 9.98 11.88 17.14; H149 11.16 9.67 15.38; H150 11.07 11.36 14.91; H151 7.76 8.31 14.83", "the surface after the step": "O59 9.09 7.93 11.74; O77 7.60 9.98 12.38; Si83 8.89 9.12 12.83; O87 10.22 10.05 12.85; C137 12.67 7.54 16.93; C138 11.35 6.88 17.31; C139 10.12 7.64 16.80; C140 10.07 7.72 15.28; S141 8.46 8.46 14.78; H142 12.83 7.50 15.85; H143 12.69 8.59 17.24; H144 13.51 7.03 17.40; H145 11.28 6.80 18.40; H146 11.32 5.86 16.91; H147 9.21 7.13 17.16; H148 10.10 8.65 17.23; H149 10.15 6.74 14.83; H150 10.87 8.35 14.90"}}, {"sort": "scission of its S–H bond", "equation": "BuSH → SBu* + H*, by S–H scission, opening one of the face's Si–O bonds", "reacting_bonds": {"where_the_path's_search_began": "with the molecule's H brought to an O atom bonded to two Si, and its S to a Si atom bonded to four O, across the bond between those", "bonds_to_form": ["H151–O85", "S141–Si81"], "bonds_to_break": ["S141–H151", "O85–Si81"]}, "outcome": "One saddle was found on the path. The product has a lower form, which a learned potential found and DFT relaxed, and the way to it wasn't calculated. The reaction energy is that form's.", "values": [{"quantity": "barrier, from the bound molecule to the highest saddle", "eV": {"r²SCAN+rVV10": 1.92, "HSE06-D3(BJ)": 1.95, "optB88-vdW": 1.9, "rev-vdW-DF2": 1.86, "ωB97M-V": 1.97}, "agreement": "The slab's 5 methods with dispersion span 0.11 eV, or 6% of r²SCAN+rVV10's value."}, {"quantity": "energy of the highest saddle, from the reactants apart", "eV": {"r²SCAN+rVV10": 1.42, "HSE06-D3(BJ)": 1.44, "optB88-vdW": 1.28, "rev-vdW-DF2": 1.44, "ωB97M-V": 1.43}, "agreement": "The slab's 5 methods with dispersion agree on the sign, and span 0.16 eV, or 11% of r²SCAN+rVV10's value."}, {"quantity": "reaction energy with all the products on the surface, from the reactants apart", "eV": {"r²SCAN+rVV10": 0.99, "HSE06-D3(BJ)": 1.04, "optB88-vdW": 0.96, "rev-vdW-DF2": 1.15, "ωB97M-V": 1.01}, "agreement": "The slab's 5 methods with dispersion agree on the sign, and span 0.19 eV, or 19% of r²SCAN+rVV10's value."}], "states": [{"state": "the saddle", "is": "a saddle", "energy_eV": 1.42, "lengths_Å": {"H151–O85": 0.99, "S141–Si81": 2.28, "S141–H151": 2.05, "O85–Si81": 2.15}, "angles_deg": {"S141–H151–O85": 122, "Si81–O85–H151": 94, "H151–S141–Si81": 68, "O85–Si81–S141": 75}, "imaginary_wavenumber_per_cm": 44, "bonded_neighbours_Å": {"Si81": "O78 1.63, O117 1.64, O57 1.65, O85 2.15, S141 2.28", "O85": "H151 0.99, Si61 1.64, Si81 2.15", "S141": "C140 1.83, Si81 2.28", "H151": "O85 0.99"}, "bader_charges_e": {"Si81": 3.18, "O85": -1.5, "S141": -0.68, "H151": 0.61, "sum over the atoms from the gas": -0.02}, "gap_eV": {"r²SCAN+rVV10": 5.04, "HSE06-D3(BJ)": 5.51}, "dipole_e_Å": 0.8}, {"state": "the settled product", "bonded_neighbours_Å": {"Si81": "O117 1.61, O57 1.61, O78 1.62, S141 2.14", "O85": "H151 0.98, Si61 1.61", "S141": "C140 1.85, Si81 2.14", "H151": "O85 0.98"}, "bader_charges_e": {"Si81": 3.23, "O85": -1.47, "S141": -0.79, "H151": 0.59}, "gap_eV": {"r²SCAN+rVV10": 5.69, "HSE06-D3(BJ)": 6.09}, "dipole_e_Å": 0.9}]}], "rates": {"about": "Rates are by transition-state theory, from each named method's energies on r²SCAN+rVV10's structures, with a value for each temperature. The spread is the range of the methods' logarithms. rev-vdW-DF2 and optB88-vdW are close kin, so their agreement shows little. Gases are ideal, with their translation, rigid rotation, symmetry number and spin. Calculated vibrations are r²SCAN+rVV10's harmonic ones, of the whole molecule and of the surface's light atoms that it engages. A small imaginary one counts as real, and any under 50 cm⁻¹ is raised to that. Estimated vibrations come from a rule of ours, which turns a gas's rigid motions into soft vibrations and is fitted to calculated ones, so their prefactors are only typical ones. On 919 calculated states, most of them outside that fit, it misses the free energy's thermal part by 12% on average (about 13-fold in a rate at 280 °C), and by far more with bulky ligands, so it's shifted to match a like calculated state where there is one. Every site is taken to cover 0.2 nm², to match the calculated one, to ignore its neighbours and to trap each molecule that strikes it while it's empty. Desorption follows from that by detailed balance. “At once” marks a constant over kT/h, about 10¹³ s⁻¹, where this theory fails and no spread is given. A reaction's rate is how fast an unreacted site is converted for good, if that were its only reaction. A product can fall back until its by-product leaves, or until a further step uses it up, which is assumed to take a second. Only the time that a site spends unreacted is counted, so a rate can exceed that step's. The rate includes the wait for a molecule, so it can't exceed the collisions, and methods that all reach that limit may still differ on the barrier. Tunnelling, other conformers and a weakly bound molecule's free gliding are left out, so the spread isn't the whole error. These are single steps on an ideal face, and not rates of growth.", "celsius": [150, 250, 350, 450], "gas_pressure_Pa": 10, "log10_collisions_with_a_site_per_second": [4.4, 4.4, 4.3, 4.3], "the_whole_molecule": {"vibrations": "calculated", "entropy_of_adsorption_J_per_mol_K_at_250_C_and_1_bar": -170, "desorption": {"log10_rate_constant_per_second": {"r²SCAN+rVV10": [12.3, "at once", "at once", "at once"], "rev-vdW-DF2": ["at once", "at once", "at once", "at once"], "optB88-vdW": [11.0, 12.2, 12.9, "at once"], "HSE06-D3(BJ)": [12.3, "at once", "at once", "at once"], "ωB97M-V": [11.9, 12.9, "at once", "at once"]}}, "log10_share_of_sites_taken_if_it_did_not_react": {"r²SCAN+rVV10": [-7.9, -8.9, -9.5, -9.9], "rev-vdW-DF2": [-9.0, -9.8, -10.2, -10.6], "optB88-vdW": [-6.5, -7.8, -8.6, -9.1], "HSE06-D3(BJ)": [-7.9, -8.9, -9.5, -9.9], "ωB97M-V": [-7.4, -8.5, -9.2, -9.7], "spread": [2.5, 2.0, 1.6, 1.5]}}, "reactions": [{"equation": "OMe* + BuSH → SBu* + MeOH", "vibrations": "calculated", "over_its_transition_state_from_the_bound_molecule": {"log10_prefactor_per_second_at_250_C": 11.2, "arrhenius_activation_energy_eV_at_250_C": {"r²SCAN+rVV10": 1.96, "rev-vdW-DF2": 1.91, "optB88-vdW": 1.96, "HSE06-D3(BJ)": 1.94, "ωB97M-V": 2.0}, "log10_rate_constant_per_second": {"r²SCAN+rVV10": [-12.2, -7.8, -4.7, -2.5], "rev-vdW-DF2": [-11.6, -7.2, -4.3, -2.1], "optB88-vdW": [-12.2, -7.8, -4.7, -2.5], "HSE06-D3(BJ)": [-12.0, -7.5, -4.5, -2.4], "ωB97M-V": [-12.7, -8.1, -5.0, -2.8], "spread": [1.1, 0.9, 0.7, 0.7]}}, "log10_reverse_rate_constant_per_second": {"r²SCAN+rVV10": [-6.0, -2.7, -0.5, 1.1], "rev-vdW-DF2": [-6.0, -2.8, -0.6, 1.0], "optB88-vdW": [-6.3, -3.0, -0.8, 0.9], "HSE06-D3(BJ)": [-6.6, -3.3, -1.0, 0.7], "ωB97M-V": [-6.2, -2.9, -0.7, 0.9], "spread": [0.6, 0.6, 0.5, 0.4]}, "desorption_of_its_by_product": {"log10_prefactor_per_second_at_250_C": 15.6, "arrhenius_activation_energy_eV_at_250_C": {"r²SCAN+rVV10": 0.32, "optB88-vdW": 0.36, "HSE06-D3(BJ)": 0.27, "ωB97M-V": 0.31}, "log10_rate_constant_per_second": {"r²SCAN+rVV10": [11.8, 12.6, 13.0, "at once"], "rev-vdW-DF2": [12.5, "at once", "at once", "at once"], "optB88-vdW": [11.2, 12.1, 12.6, 13.0], "HSE06-D3(BJ)": [12.4, 13.0, "at once", "at once"], "ωB97M-V": [11.9, 12.6, 13.1, "at once"], "spread": [1.3, null, null, null]}}, "log10_chance_that_a_colliding_molecule_reacts_before_it_leaves": {"r²SCAN+rVV10": [-24.5, -21.0, -18.6, -16.8], "rev-vdW-DF2": [-25.0, -21.4, -18.9, -17.0], "optB88-vdW": [-23.2, -19.9, -17.6, -16.0], "HSE06-D3(BJ)": [-24.3, -20.8, -18.4, -16.6], "ωB97M-V": [-24.5, -21.0, -18.5, -16.7], "spread": [1.8, 1.5, 1.3, 1.0]}, "log10_rate_per_site_per_second_if_it_were_the_only_reaction": {"r²SCAN+rVV10": [-20.1, -16.6, -14.2, -12.5], "rev-vdW-DF2": [-20.6, -17.0, -14.5, -12.7], "optB88-vdW": [-18.8, -15.5, -13.3, -11.7], "HSE06-D3(BJ)": [-19.9, -16.4, -14.0, -12.3], "ωB97M-V": [-20.1, -16.6, -14.2, -12.4], "spread": [1.8, 1.5, 1.2, 1.0]}}, {"equation": "BuSH → SBu* + H*, by S–H scission, opening one of the face's Si–O bonds", "note": "By r²SCAN+rVV10 at 150 °C its product mostly falls back, so its rate rests on the assumed further step, and would be higher if that is quicker.", "vibrations": "calculated and estimated", "over_its_transition_state_from_the_bound_molecule": {"log10_prefactor_per_second_at_250_C": 11.2, "log10_rate_constant_per_second": {"r²SCAN+rVV10": [-12.5, -8.0, -4.9, -2.7], "rev-vdW-DF2": [-11.8, -7.4, -4.4, -2.3], "optB88-vdW": [-12.3, -7.8, -4.8, -2.6], "HSE06-D3(BJ)": [-12.9, -8.3, -5.2, -2.9], "ωB97M-V": [-13.2, -8.5, -5.4, -3.1], "spread": [1.4, 1.1, 1.0, 0.8]}}, "log10_rate_per_site_per_second_if_it_were_the_only_reaction": {"r²SCAN+rVV10": [-28.0, -25.5, -23.8, -22.5], "rev-vdW-DF2": [-29.9, -27.0, -25.1, -23.7], "optB88-vdW": [-27.7, -25.2, -23.6, -22.4], "HSE06-D3(BJ)": [-28.5, -25.9, -24.2, -22.9], "ωB97M-V": [-28.2, -25.7, -23.9, -22.7], "spread": [2.2, 1.8, 1.5, 1.3]}}]}, "run_times": ["placing of the adsorbate's starts, by geometry alone: 5 s on 4 vCPUs (AMD EPYC).", "relaxations with a learned potential, and not DFT, 2 runs (151 atoms): 2 to 44 s each on one shared H100.", "anneals by molecular dynamics, and relaxations with a learned potential, and not DFT, 3 runs (145 to 151 atoms): 25 to 38 s each on one shared H100.", "search for poses with the learned potential PET-MAD-S 1.6.0 and D3 (151 atoms): 2,385 s on 16 vCPUs (AMD EPYC).", "r²SCAN+rVV10 relaxation, with the learned potential PET-MAD choosing the steps, 13 runs (136 to 151 atoms): 55 to 261 s each on 16 vCPUs (AMD EPYC, Intel Xeon).", "r²SCAN+rVV10 single point, with a search for lower electronic states, 13 runs (136 to 151 atoms): 58 to 178 s each on 16 vCPUs (AMD EPYC, Intel Xeon).", "r²SCAN+rVV10 relaxation of a molecule in the DFT code, with the learned potential PET-MAD choosing the steps, 2 runs (6 to 15 atoms): 25 to 30 s each on 8 vCPUs (AMD EPYC).", "r²SCAN+rVV10 single point of a molecule in the DFT code, with a search for lower electronic states, 2 runs (6 to 15 atoms): 27 to 36 s each on 8 vCPUs (AMD EPYC).", "search for the step's paths with the learned potential PET-MAD and D3(BJ), 2 runs (151 atoms): 5,833 to 7,036 s each on 16 vCPUs (AMD EPYC).", "first guesses at the step's saddles with the learned potential PET-MAD and D3(BJ), 2 runs (151 atoms): 495 to 816 s each on 16 vCPUs (AMD EPYC).", "searches for saddles and their ends with a learned potential, and not DFT, 6 runs (151 atoms): 46 to 310 s each on one shared H100.", "turning groups about their bonds, with no energies, 2 runs: 4 s each on 4 vCPUs (AMD EPYC).", "checks of the proposed structures with the learned potential PET-MAD and D3(BJ), 2 runs (151 atoms): 175 to 322 s each on 8 vCPUs (AMD EPYC).", "r²SCAN+rVV10 search for saddles and their ends in the DFT code, with the learned potential PET-MAD choosing the steps, 2 runs (151 atoms): 1,025 to 1,053 s each on 32 vCPUs (AMD EPYC).", "rev-vdW-DF2 single point, with a search for lower electronic states, 3 runs (136 to 151 atoms): 51 to 118 s each on 16 vCPUs (AMD EPYC, Intel Xeon).", "optB88-vdW single point, with a search for lower electronic states, 3 runs (136 to 151 atoms): 70 to 194 s each on 16 vCPUs (Intel Xeon).", "HSE06-D3(BJ) single point, with a search for lower electronic states, 3 runs (136 to 151 atoms): 189 to 619 s each on 16 vCPUs (AMD EPYC, Intel Xeon).", "ωB97M-V single point, with a search for lower electronic states, 3 runs (136 to 151 atoms): 488 to 827 s each on 16 vCPUs (AMD EPYC, Intel Xeon).", "rev-vdW-DF2 single point of a molecule in the DFT code, with a search for lower electronic states, 2 runs (6 to 15 atoms): 16 to 18 s each on 8 vCPUs (AMD EPYC).", "optB88-vdW single point of a molecule in the DFT code, with a search for lower electronic states, 2 runs (6 to 15 atoms): 16 to 18 s each on 8 vCPUs (AMD EPYC).", "HSE06-D3(BJ) single point of a molecule in the DFT code, with a search for lower electronic states, 2 runs (6 to 15 atoms): 17 to 21 s each on 8 vCPUs (AMD EPYC).", "ωB97M-V single point of a molecule in the DFT code, with a search for lower electronic states, 2 runs (6 to 15 atoms): 42 to 61 s each on 8 vCPUs (AMD EPYC).", "rev-vdW-DF2 single points on 3 structures in the DFT code, with a search for lower electronic states (151 atoms): 182 s on 16 vCPUs (AMD EPYC).", "optB88-vdW single points on 3 structures in the DFT code, with a search for lower electronic states (151 atoms): 494 s on 16 vCPUs (Intel Xeon).", "HSE06-D3(BJ) single points on 3 structures in the DFT code, with a search for lower electronic states (151 atoms): 696 s on 16 vCPUs (AMD EPYC).", "ωB97M-V single points on 3 structures in the DFT code, with a search for lower electronic states (151 atoms): 5,307 s on 16 vCPUs (Intel Xeon).", "rev-vdW-DF2 single points on 4 structures in the DFT code, with a search for lower electronic states (151 atoms): 198 s on 16 vCPUs (AMD EPYC).", "optB88-vdW single points on 4 structures in the DFT code, with a search for lower electronic states (151 atoms): 429 s on 16 vCPUs (Intel Xeon).", "HSE06-D3(BJ) single points on 4 structures in the DFT code, with a search for lower electronic states (151 atoms): 959 s on 16 vCPUs (AMD EPYC).", "ωB97M-V single points on 4 structures in the DFT code, with a search for lower electronic states (151 atoms): 2,283 s on 16 vCPUs (AMD EPYC).", "r²SCAN+rVV10 force constants by finite differences in the DFT code, 10 runs (136 to 151 atoms): 475 to 3,511 s each on 16 vCPUs (AMD EPYC, Intel Xeon).", "r²SCAN+rVV10 force constants by finite differences in the DFT code, 2 runs (6 to 15 atoms): 84 to 478 s each on 8 vCPUs (AMD EPYC).", "single points of a molecule or a capped cluster in HSE06-D3(BJ), ωB97M-V, r²SCAN+rVV10, in a triple-zeta basis, in the DFT code, 7 runs (6 to 27 atoms): 3 to 17 s each on 8 vCPUs (AMD EPYC).", "CCSD(T) of a molecule or a capped cluster in a triple-zeta basis, with MP2 in a quadruple-zeta one, in the DFT code, 2 runs (12 to 21 atoms): 28 to 347 s each on 16 vCPUs (Intel Xeon).", "CCSD(T) of a molecule or a capped cluster in a triple-zeta basis, with MP2 in a quadruple-zeta one, in the DFT code, 2 runs (6 to 15 atoms): 5 to 68 s each on 8 vCPUs (AMD EPYC).", "CCSD(T) of a molecule or a capped cluster in a triple-zeta basis, with MP2 in a quadruple-zeta one, in the DFT code, 3 runs (27 atoms): 72 to 286 s each on 32 vCPUs (AMD EPYC, Intel Xeon)."]}